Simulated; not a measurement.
{"formula": "La2MgPd4Si3", "space_group": "P-4m2", "property": "Bader charges", "method": {"name": "r²SCAN, with Bader's analysis of the density", "program": "our DFT code", "known_error": "In our tests on over 100 crystals, our DFT code's and VASP's mean charges of an element differed by 0.01 e in the median, and by about 0.3 e at most, in perchlorates, where our DFT code's match a calculation with all the electrons."}, "notes": ["Sites are numbered by element in the order of the structure's list, and are given only where an element's atoms differ by 0.05 e or more.", "A Bader charge is not an oxidation state: in a salt it's usually smaller, and in an alloy it also counts how the atoms share the space.", "Our own script averages the atoms' charges, and gives any maximum of the density on a bond between two like atoms of a non-metal or metalloid to those atoms.", "Electrons between the atoms, as in an electride, count as an atom's unless the density has a maximum there."], "structure": {"cell": {"a": 4.3, "c": 10.227}, "sites": [["La", "2g", 0, 0.5, 0.2554], ["Mg", "1a", 0, 0, 0], ["Pd", "1c", 0.5, 0.5, 0.5], ["Pd", "1d", 0, 0, 0.5], ["Pd", "2g", 0, 0.5, 0.8636], ["Si", "1b", 0.5, 0.5, 0], ["Si", "2g", 0, 0.5, 0.6246]], "relaxed_in": "r²SCAN", "starting_structure": "a calculated one from the Alexandria database"}, "values": {"mean_charges_e": {"La": 1.57, "Mg": 1.52, "Pd": -1.14, "Si": -0.04}, "charges_of_unlike_sites_e": {"Pd1": -0.79, "Pd2": -0.81, "Pd3": -1.48, "Si1": -0.39, "Si2": 0.14}, "mean_basin_volumes_Å3": {"La": 21.4, "Mg": 6.1, "Pd": 22.2, "Si": 17.1}}, "ground_state": {"method": "r²SCAN", "program": "our DFT code", "energy_above_hull_meV_per_atom": 32, "magnetic_order": "none"}, "run_times": {"this_property": ["Our DFT code, r²SCAN single point with Bader charges (10 atoms, 486 k-points): 43 s on 4 vCPUs (AMD EPYC)."]}}